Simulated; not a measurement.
{"formula": "Ta10Al6B", "space_group": "P-31m", "property": "optical response and colour of a metal", "method": {"name": "r²SCAN", "program": "dft", "known_error": "In our tests on 21 metals, its reflectance near 633 nm missed the measured one by 4 percentage points in the median, but by 19 to 28 in copper, TiN and AuAl₂, and in an earlier test by 38 in VN."}, "notes": ["The spectrum is that of independent particles, without local fields or spin–orbit coupling. The free electrons' damping isn't calculated, but taken as 0.1 eV. The transitions between bands are smeared by 0.1 eV, and their lifetimes, which would smooth peaks and dips, are left out.", "A reflectance is a flat surface's at normal incidence, and the colour is that of its mirror reflection in daylight. They and ε are means over polarisations. The film is free-standing and has that mean ε, and the sunlight is AM1.5G. The sphere is far smaller than the wavelength, and a value for a range is a mean over photon energy.", "The lowest plasmon is taken as the first energy at which ε₁ rises through zero with an ε₂ under 2, or under 5 if that zero is sharp. The strongest peak of energy loss can lie far higher. Over 8 eV ε₁ often grazes zero, so the plasmon can be many eV wide, and another zero could have counted. Its energy hasn't been tested against measurement."], "structure": {"cell": {"a": 7.794, "c": 5.264}, "sites": [["Ta", "2c", "1/3", "2/3", 0], ["Ta", "2d", "1/3", "2/3", 0.5], ["Ta", "6k", 0.2398, 0, 0.2602], ["Al", "6k", 0.4015, 0, 0.7544], ["B", "1a", 0, 0, 0]], "relaxed_in": "r²SCAN", "starting_structure": "a calculated one from the Materials Project"}, "values": {"unscreened_plasma_energy_of_free_electrons_eV": 2.82, "least_unscreened_plasma_energy_over_polarisations_eV": 2.17, "polarisation_of_plasmon_and_onset": "along c", "lowest_plasmon_eV": 19.92, "interband_onset_eV": null, "reflectance_percent": {"450 nm": 52, "550 nm": 54, "633 nm": 57, "650 nm": 57}, "permittivity_at_633_nm": {"ε1": 2.0, "ε2": 27}, "interband_ε2": {"0.5 eV": 59, "0.75 eV": 44, "1 eV": 30, "1.25 eV": 26, "1.5 eV": 26, "2 eV": 26, "3 eV": 15, "5 eV": 9.0}, "colour_CIELAB": {"L*": 79, "a*": 2, "b*": 3, "C*": 3}, "sunlight_absorbed_by_an_opaque_piece_percent": 44, "daylight_through_a_10_nm_film_percent": 20, "width_of_hyperbolic_range_eV": 0.0, "absorption_of_a_small_sphere_in_water_um2_per_um3": {"400 to 700 nm": 13, "700 to 1350 nm": 4.4}, "mean_interband_ε2_from_800_to_2500_nm": 35}, "ground_state": {"method": "r²SCAN", "program": "dft", "energy_above_hull_meV_per_atom": 31, "magnetic_order": "none"}, "notes_on_the_results": {"notes": ["The free electrons' plasma energy is 2.82 eV (2.2 across c and 3.8 along c). The plasmon is given for light polarised along c, where the crystal conducts best. That polarisation's ε₁ first rises through zero at 1.01 eV, but with an ε₂ of 33 that is too damped to count as a plasmon. The lowest zero that is sharp, or has little loss, is the plasmon at 19.92 eV.", "Up to 8 eV, the mean ε₂ of the transitions between bands has a local peak of 10 at 7.2 eV. For light polarised along c, the ε₂ of the transitions between bands is already over 1 at 0.3 eV, the lowest energy that is looked at, so no onset is given. A clear window, in which it stays under 1 just above the plasmon, is looked for only where the plasmon lies under 5 eV.", "At 633 nm, by axis, ε is 4.1 + 27i across c and −2.3 + 26i along c. Depending on the polarisation, it reflects 56% across c and 60% along c, a contrast of 3 points by the unrounded values.", "The absorption of a small sphere of it in water has no strong, clear peak between 0.5 and 5 eV, but rises to 49 μm² per μm³ by 5 eV. The sphere's plasmon needs ε₁ near −3.5 and a small ε₂.", "From 4.32 eV to 4.83 eV, ε₁ is negative for one polarisation and positive for another, and that is the widest of several such stretches. But to count as hyperbolic it has to be larger in size than ε₂ in both, and no such range is 0.05 eV wide. Within that stretch it comes nearest at 4.54 eV, where ε is 1.1 + 10i across c and −1.2 + 11i along c."]}, "run_times": {"this_property": ["r²SCAN single point with independent-particle optics (17 atoms, 288 k-points, 210 bands, k·p interpolation between the k-points): 3.0 min on 4 vCPUs (AMD EPYC)."]}}